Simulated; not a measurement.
{"subject": "Segregation of B in place of Si to the coincidence interface of Si-terminated CoSi2(111) with N-terminated WC-type TaN(0001)", "series": ["Guests in place of Si at the coincidence interface of Si-terminated CoSi2(111) with N-terminated WC-type TaN(0001), in which the guest changes", "B in place of Si at the interfaces of CoSi2 (fluorite), in which the other material or the faces that meet changes"], "method": "Plane-wave PAW r²SCAN, at a cutoff of 510 eV, with no spin–orbit coupling, zero-point energy or entropy. The periodic cell has 189 sites and one guest for every 0.86 nm² of the interface, 9.9 Å from its images. Its size is fixed, and its second interface, whose atoms are held, is 15.2 Å away across the CoSi2. The learned potential PET-MAD proposed forms at the interface from 83 starts. r²SCAN relaxed 10 of those forms, mostly the likeliest to be lowest. The perfect crystal, in a cell of 96 sites, was searched likewise. Throughout, the perfect crystal included, the guest replaces one Si atom. It may prefer another sort of site, which isn't compared here. A guest beside a vacancy wasn't tried, and a large one may lie lower there. Nor was it tried on the sites of the TaN or inside that, where it may lie lower. Relaxations ran to 0.015 eV/Å, looser than the program's default, on 4 k-points with a Gaussian smearing of 0.25 eV. Each energy is a single point on 28 k-points, at a smearing of 0.15 eV, with a search for lower electronic states, extrapolated to no smearing. In those the program solves a few k-points and interpolates to the rest, which isn't its default, and the search's trials take a coarser mesh. The other cells' meshes are about as dense. The other methods are such single points on r²SCAN's lowest structures, scaled to their own volume of CoSi2: PBEsol (480 eV, lengths × 0.9993) and RPBE (480 eV, lengths × 1.0144). Neighbours are an element's atoms up to 1.25 times as far as its nearest. A segregation energy is a form's energy less that of the guest's lowest form in the perfect crystal, so a negative one means that the interface binds it. Whether the guest would dissolve or precipitate isn't tested.", "known_errors": "In our tests on 6 cases at interfaces, twice the area moved the lowest segregation energy by 0.04 eV on average (8% of the mean size, and at most 0.11 eV), and the change in the work of separation by 0.07 eV on average (8% of the mean size, and at most 0.18 eV). Harder searches on other potentials found a form over 0.05 eV lower, in the bulk or at the interface, in none of 20 random cases, and on the faces in 4 of 20. None of those tests had a compound wire or SiO2. ", "lab_check": "Too few measurements could be compared to pass or fail our segregation energies at interfaces. Against the only one, a loosely measured enthalpy at Al's interface with Al₂O₃, r²SCAN bound the guest too weakly, by 57% of the measured size.", "clean_interface": {"method": "r²SCAN", "surface_cells_of_wire_and_partner": [7, 12], "angle_between_their_shortest_lattice_vectors_deg": 10.9, "wire_strain_percent": 0, "partner_principal_strains_percent": [-2.2, -2.2], "wire_thickness_A": 15.2, "partner_thickness_A": 9.9, "wire_atoms_in_a_full_layer": 21, "wire_atoms_added_at_the_interface": 0, "wires_outer_layers": [{"atoms": 21, "spacing_from_the_partners_first_layer_A": 2.14}], "pairs_across_the_interface": {"Co-N": {"shortest_A": 2.03, "within_2.36_A": {"pairs_per_nm2": 7.0, "mean_A": 2.12}}, "Co-Ta": {"shortest_A": 3.08, "within_3.55_A": {"pairs_per_nm2": 3.5, "mean_A": 3.29}}, "Si-N": {"shortest_A": 1.7, "within_2.18_A": {"pairs_per_nm2": 14.0, "mean_A": 1.8}}, "Si-Ta": {"shortest_A": 2.53, "within_3.37_A": {"pairs_per_nm2": 12.8, "mean_A": 3.0}}}, "a_layer_of_the_wire": "It has 3 planes, over which its values are means. The outermost plane is 1.38 Å from the partner's first layer.", "work_of_parting_one_layer_within_the_wire_J_m2": 3.07, "found_by": "learned potentials' searches over translations and the number of the wire's formula units, with the lowest forms relaxed in r²SCAN. The orientation and termination were chosen, and the interface was kept sharp."}, "doubts": ["Some of these results are doubtful; see the notes after them."], "in_the_perfect_crystal": [{"form": "in place of Si", "r²SCAN": {"site_without_the_guest": {"neighbours": "4 Co at a mean 2.30 Å and 6 Si at a mean 2.66 Å", "Voronoi_volume_A3": 13.5}, "guest_off_that_site_A": 0.49, "guest_to_neighbours_A": {"Co": [1.98, 2.11, 2.11, 2.12], "Si": [2.33, 2.33, 2.33]}, "guest_Voronoi_volume_A3": 10.9, "largest_move_of_the_host_A": 0.44, "guest_Bader_charge_e": -0.28}}], "at_the_interface": [{"form": "in place of Si, 0.7 Å from the plane (the tightest site)", "such_places_per_nm2": 1.17, "r²SCAN": {"site_without_the_guest": {"neighbours": "3 N at a mean 1.81 Å and 2 Co at a mean 2.28 Å", "Voronoi_volume_A3": 9.5}, "guest_off_that_site_A": 1.14, "guest_to_neighbours_A": {"N": [1.43]}, "guest_Voronoi_volume_A3": 9.6, "largest_move_of_the_host_A": 0.76, "guest_Bader_charge_e": 0.63, "segregation_energy_eV": -1.17}}, {"form": "in place of Si, 0.9 Å from the plane", "such_places_per_nm2": 1.17, "r²SCAN": {"site_without_the_guest": {"neighbours": "1 N at a mean 1.71 Å and 3 Co at a mean 2.29 Å", "Voronoi_volume_A3": 11.7}, "guest_off_that_site_A": 0.32, "guest_to_neighbours_A": {"N": [1.4]}, "guest_Voronoi_volume_A3": 10.4, "largest_move_of_the_host_A": 0.27, "guest_Bader_charge_e": 0.74, "segregation_energy_eV": -1.11}}, {"form": "in place of Si, 0.9 Å from the plane", "such_places_per_nm2": 1.17, "r²SCAN": {"site_without_the_guest": {"neighbours": "1 N at a mean 1.72 Å and 3 Co at a mean 2.30 Å", "Voronoi_volume_A3": 11.5}, "guest_to_neighbours_A": {"N": [1.42]}, "guest_Voronoi_volume_A3": 9.6, "largest_move_of_the_host_A": 0.73, "guest_Bader_charge_e": 0.65, "segregation_energy_eV": -1.08}}, {"form": "in place of Si, 2.3 Å from the plane", "such_places_per_nm2": 1.17, "r²SCAN": {"site_without_the_guest": {"neighbours": "4 Co at a mean 2.33 Å and 6 Si at a mean 2.56 Å", "Voronoi_volume_A3": 12.6}, "guest_off_that_site_A": 0.6, "guest_to_neighbours_A": {"Co": [2.02, 2.06, 2.09, 2.13], "Si": [2.14, 2.16, 2.21]}, "guest_Voronoi_volume_A3": 9.9, "largest_move_of_the_host_A": 0.92, "guest_Bader_charge_e": -0.57, "segregation_energy_eV": -0.99}}, {"form": "in place of Si, 1.0 Å from the plane", "such_places_per_nm2": 1.17, "r²SCAN": {"site_without_the_guest": {"neighbours": "1 N at a mean 1.73 Å and 3 Co at a mean 2.38 Å", "Voronoi_volume_A3": 12.4}, "guest_to_neighbours_A": {"N": [1.43]}, "guest_Voronoi_volume_A3": 9.8, "largest_move_of_the_host_A": 0.9, "guest_Bader_charge_e": 0.67, "segregation_energy_eV": -0.95}}, {"form": "in place of Si, 2.7 Å from the plane", "such_places_per_nm2": 1.17, "r²SCAN": {"site_without_the_guest": {"neighbours": "4 Co at a mean 2.29 Å, 5 Si at a mean 2.69 Å and 3 N at a mean 3.25 Å", "Voronoi_volume_A3": 13.3}, "guest_off_that_site_A": 0.71, "guest_to_neighbours_A": {"Co": [1.96, 1.98, 2.05, 2.09], "Si": [2.24, 2.3, 2.34]}, "guest_Voronoi_volume_A3": 10.2, "largest_move_of_the_host_A": 0.93, "guest_Bader_charge_e": -0.27, "segregation_energy_eV": -0.79}}, {"form": "in place of Si, 2.2 Å from the plane (the roomiest site)", "such_places_per_nm2": 1.17, "r²SCAN": {"site_without_the_guest": {"neighbours": "4 Co at a mean 2.36 Å, 6 Si at a mean 2.74 Å and 3 N at a mean 3.32 Å", "Voronoi_volume_A3": 13.8}, "guest_off_that_site_A": 0.9, "guest_to_neighbours_A": {"Co": [1.96, 2.01, 2.04, 2.13], "Si": [2.12, 2.21]}, "guest_Voronoi_volume_A3": 10.2, "largest_move_of_the_host_A": 1.36, "guest_Bader_charge_e": -0.52, "segregation_energy_eV": -0.49}}], "lowest_form": {"segregation_energy_eV": {"r²SCAN": -1.17, "PBEsol": -1.06, "RPBE": -0.97}, "agreement": "The methods agree on the sign. In r²SCAN, PBEsol and RPBE the interface binds the guest. They span 0.20 eV, or 17% of the largest."}, "cohesion": {"method": "The cell is parted between its two materials by 13 Å of vacuum, with a dipole correction, and relaxed. The change in the work of separation is the guest's energy on the faces less that in its lowest form at the interface (Rice and Wang's measure), so a positive one strengthens it and a negative one embrittles it. This is ideal brittle parting, with no plasticity, and it matters only as far as the guest gathers there. r²SCAN relaxed 8 forms on the faces, all but one from the potential. The two materials stay joined at the cell's second interface.", "lab_check": "This sort missed its lab check, of the sign of a guest's effect on adhesion. With the guest in the lowest form that counted on either face, r²SCAN (in some cases r²SCAN+rVV10) had the right sign in 12 of 13 cases where it lowers a measured adhesion, and in 6 of 11 where it raises one (3 of 11 before we found values on oxides' faces unsound, and stopped counting them). With the guest kept on the wire's face those were 9 of 13 and 9 of 11. Most of the measurements are loose, and a bare face can be far more reactive than a real one.", "doubts": ["Some of these results are doubtful; see the notes after them."], "with_the_guest_on_the_face_of_the_wire": {"form": "in place of Si, 1.2 Å beneath the outermost plane of the face of CoSi2", "r²SCAN": {"site_without_the_guest": {"neighbours": "4 Co at a mean 2.30 Å and 6 Si at a mean 2.62 Å", "Voronoi_volume_A3": 13.2}, "guest_off_that_site_A": 0.73, "guest_to_neighbours_A": {"Co": [2.08, 2.09, 2.1, 2.17], "Si": [2.19, 2.21, 2.25]}, "guest_Voronoi_volume_A3": 10.6, "largest_move_of_the_host_A": 0.63, "guest_Bader_charge_e": -0.51, "change_in_work_function_eV": -0.21, "segregation_energy_eV": -0.94}, "change_in_work_of_separation_eV_per_guest": {"r²SCAN": 0.23, "PBEsol": 0.27, "RPBE": 0.15}}, "with_the_guest_on_the_face_of_the_other_material": {"form": "0.5 Å beyond the outermost plane of the face of TaN, with one Si site left empty on the other face", "r²SCAN": {"site_without_the_guest": {"neighbours": "3 Co at a mean 2.27 Å and 3 Si at a mean 2.60 Å"}, "guest_to_neighbours_A": {"N": [1.48, 1.48, 1.48]}, "largest_move_of_the_host_A": 0.27, "guest_Bader_charge_e": 2.19, "change_in_work_function_eV": -0.22}}, "notes_on_the_results": {"doubts": ["A form that counts on the faces moves three or more of the host's atoms by over 0.6 Å in this narrow cell, so its energy may depend on the coverage. ", "The clean CoSi2 parts more easily within itself, so this isn't where the joint would break, and its own atoms may also gain by staying on the other face.", "So its faces are metastable, and the value of a guest that disturbs them is unsure by up to about 1.6 eV."]}}, "structure": {"about": "The lowest form at the interface, relaxed in r²SCAN, in Å, from the guest outwards. The interface is normal to z.", "cell": [[9.396, 3.255, 0.0], [-7.517, 6.51, 0.0], [-0.775, 0.227, 25.058]], "atoms": "B 0.00 0.00 0.00; N 0.46 -0.04 1.35; Co -0.58 -1.90 -0.64; Co 1.69 1.22 -0.48; Si 1.35 -0.94 -1.49; Co -2.05 0.82 -0.56; Si -0.37 2.13 -1.39; N -2.38 0.44 1.37; Ta -0.74 1.02 2.69; N -1.38 -2.31 1.31; N -0.28 2.68 1.55; Si -2.45 -1.13 -1.60; Ta 0.23 -1.73 2.67; Si 3.36 -0.30 -0.19; Si 1.41 -3.09 -0.21; N 2.30 2.09 1.43; Si 1.05 3.23 0.43; Ta 2.10 0.45 2.70; Si 1.46 1.18 -2.91; N 1.52 -2.82 1.46; Si -0.49 -2.09 -2.97; N 3.38 -0.63 1.47; Si -2.29 1.09 -2.93; Ta -2.56 -1.18 2.71; Si -3.90 -0.08 0.44; Si -2.44 -3.24 0.17; Si -2.51 3.19 -0.16; Co 1.39 -0.98 -3.76; Co 3.25 -2.32 -1.25; N 0.55 -0.08 4.17; Co -0.44 2.20 -3.70; Si 3.35 2.31 -1.51; Ta 1.20 3.16 2.91; Si -0.52 -4.26 -1.39; Si -0.50 0.05 -4.57; Co -2.37 -1.03 -3.81; N -4.15 -1.65 1.32; N -3.12 3.18 1.46; Ta 3.08 -2.26 2.72; Ta -3.52 1.57 2.74; Si -4.15 1.92 -1.39; N -2.26 0.47 4.20; Ta -1.59 3.75 2.75; N -1.30 -2.25 4.18; Ta -1.57 -3.90 2.74; N -0.39 2.63 4.27; Si 3.32 -2.03 -3.36; N 1.51 -2.80 4.19; Co 5.14 1.13 -0.66; N -5.06 0.90 1.34; N 2.45 2.06 4.26; N 3.39 -0.63 4.19; Co 3.29 2.27 -3.75; Si 5.17 -1.02 -1.60; Ta 4.96 -0.07 2.70; Si 3.28 0.12 -4.60; Co -0.46 -4.27 -3.69; Si 1.39 -3.20 -4.55; Ta -0.69 1.01 5.65; Si 1.40 3.33 -4.53; Ta 0.26 -1.71 5.62; Co -4.22 2.23 -3.62; Ta 2.13 0.45 5.63; Si -2.31 -3.19 -4.59; Si -2.30 3.27 -4.57; Si 5.14 1.13 -3.02; Ta -5.44 -0.66 2.73; N -4.13 -1.71 4.19; N -3.18 3.18 4.22; Co -6.06 1.16 -0.40; Si -4.24 0.08 -4.54; Ta -2.56 -1.16 5.62; Si 1.39 -1.03 -6.08; Si -0.48 2.20 -6.05; N 6.31 -1.13 1.37; Co 5.21 -1.01 -3.87; Si -2.36 -1.05 -6.11; Ta 1.20 3.17 5.71; N -5.07 0.99 4.22; Ta 3.07 -2.25 5.65; Ta -3.50 1.56 5.66; Co -0.48 0.04 -6.86; Si -6.14 1.16 -2.88; Ta -1.63 3.72 5.67; Ta -1.62 -3.87 5.64; N 0.56 -0.08 7.08; Ta -6.30 2.04 2.71; Si 3.26 2.22 -6.08; Co 6.92 -2.13 -0.72; Si -0.47 -4.29 -6.04; N -2.23 0.49 7.07; Ta 4.95 -0.08 5.63; N -1.30 -2.24 7.04; N 6.22 -1.16 4.21; N -0.37 2.65 7.12; Co 3.28 0.03 -6.88; Co 1.41 -3.20 -6.85; Si -4.24 2.22 -6.02; Co 1.37 3.30 -6.83; N 1.50 -2.79 7.10; N 2.47 2.09 7.10; Ta -5.37 -0.63 5.66; Si 1.39 1.13 -7.62; N 3.39 -0.63 7.07; Si 7.06 -2.13 -2.99; Co -2.33 -3.22 -6.89; Co -2.37 3.28 -6.86; Si -0.47 -2.13 -7.67; Si -2.36 1.11 -7.60; Co -4.25 0.05 -6.82; Si 5.17 -1.04 -6.15; N -7.87 1.38 1.47; N -4.12 -1.71 7.06; N -3.19 3.20 7.11; Si 3.28 -2.14 -7.69; Ta -0.63 1.04 8.60; Ta -6.31 2.09 5.66; Ta 0.24 -1.70 8.58; N -5.06 1.00 7.11; Ta 2.15 0.46 8.52; Ta -2.53 -1.12 8.48; N -7.86 1.55 4.26; Si -0.47 0.01 -9.16; Ta 1.22 3.16 8.60; Si 5.16 1.12 -7.61; Ta 3.05 -2.24 8.60; Ta -3.48 1.57 8.59; N 6.20 -1.15 7.07; Ta -1.61 -3.90 8.49; Ta -1.61 3.78 8.61; Si 3.25 -0.02 -9.16; Si 1.35 -3.20 -9.15; Si 1.34 3.26 -9.13; Si -6.14 1.12 -7.57; Ta 4.93 -0.06 8.54; N 0.65 -0.08 9.92; Si -2.35 3.28 -9.15; Si -2.37 -3.23 -9.18; Si -4.26 -0.04 -9.10; N -2.19 0.46 9.81; Co 1.40 1.09 -9.93; N -1.38 -2.28 9.76; Ta -5.34 -0.66 8.60; Co -2.35 1.06 -9.90; Co -0.51 -2.14 -10.03; N 1.45 -2.85 9.85; N -0.36 2.70 10.00; N 2.49 2.02 9.97; N 3.39 -0.58 9.95; Si 7.03 -2.14 -7.66; N -7.87 1.54 7.09; N -3.97 -1.70 9.91; Co 3.26 -2.18 -10.09; N -3.19 3.21 9.85; Ta -6.33 2.05 8.60; Si -0.48 2.19 -10.69; Si 1.35 -1.03 -10.80; Si -2.42 -1.10 -10.75; N -5.04 0.98 9.85; Co 5.11 1.06 -9.92; Si 2.31 0.39 11.03; Si -4.28 2.10 -10.34; Si 3.25 2.20 -10.71; Si -2.76 -2.80 10.74; Si -1.56 0.29 11.39; Si -0.49 -4.31 -10.77; Co -6.19 1.08 -9.86; N 6.20 -1.03 9.86; Si 0.68 3.58 11.18; Si 0.83 -2.94 11.46; Co 0.48 -0.62 11.86; Si 5.17 -1.08 -10.81; Si 1.43 1.19 -12.18; Co -1.19 2.41 12.10; Co 7.02 -2.14 -10.01; Si -2.35 1.09 -12.16; Co 2.52 2.44 11.95; Si -3.18 3.46 11.54; Co -3.45 -0.97 11.99; Si -0.55 -2.12 -12.33; Si -5.05 0.61 11.51; Co 4.34 -0.74 11.81; Co -1.10 -4.07 12.00; N -7.99 1.54 9.95; Si 3.23 -1.86 -12.34; Si 5.01 1.04 -12.14; Co -4.20 2.40 -12.45; Si -6.11 1.09 -12.14; Si 7.05 -2.08 -12.32"}, "notes_on_the_results": {"doubts": ["A form that counts at the interface moves three or more of the host's atoms by over 0.6 Å in this narrow cell, so its energy may depend on the coverage. "]}, "run_times": ["relaxations with the learned potential PET-MAD, which propose the guest's sites, 3 runs (96 to 189 atoms): 112 to 806 s each on 16 vCPUs (AMD EPYC, Intel Xeon).", "r²SCAN relaxation, 22 runs (96 to 189 atoms): 70 to 5,069 s each on 8 vCPUs (AMD EPYC, Intel Xeon).", "r²SCAN single point, with a search for lower electronic states, in the DFT code, 2 runs (96 atoms): 477 to 2,206 s each on 8 vCPUs (AMD EPYC, Intel Xeon).", "PBEsol stresses of the perfect crystal, for its lattice, in the DFT code (3 atoms): 6 s on 16 vCPUs (AMD EPYC).", "PBEsol single point, with a search for lower electronic states, in the DFT code, 2 runs (96 atoms): 217 to 275 s each on 8 vCPUs (AMD EPYC).", "RPBE stresses of the perfect crystal, for its lattice, in the DFT code (3 atoms): 6 s on 16 vCPUs (AMD EPYC).", "RPBE single point, with a search for lower electronic states, in the DFT code, 2 runs (96 atoms): 196 to 225 s each on 8 vCPUs (AMD EPYC).", "r²SCAN single point, with a search for lower electronic states, in the DFT code (189 atoms): 3,521 s on 16 vCPUs (Intel Xeon).", "r²SCAN single point, with a search for lower electronic states, in the DFT code, 9 runs (189 atoms): 73 to 330 s each on one H100.", "PBEsol single point, with a search for lower electronic states, in the DFT code, 3 runs (189 atoms): 30 to 57 s each on one H100.", "PBEsol single point, with a search for lower electronic states, in the DFT code, 2 runs (189 atoms): 30 to 63 s each on one H200.", "RPBE single point, with a search for lower electronic states, in the DFT code, 3 runs (189 atoms): 37 to 97 s each on one H100.", "RPBE single point, with a search for lower electronic states, in the DFT code, 2 runs (189 atoms): 41 to 115 s each on one H200.", "r²SCAN relaxation (189 atoms): 17 s on one H200.", "r²SCAN relaxation, 15 runs (189 atoms): 15 to 34 s each on one H100.", "r²SCAN single point, with a search for lower electronic states, in the DFT code (189 atoms): 285 s on one H200."]}